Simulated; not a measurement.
{"formula": "Hf6CO", "space_group": "C2/m", "property": "Bader charges", "method": {"name": "r²SCAN, with Bader's analysis of the density", "program": "our DFT code", "known_error": "In our tests on over 100 crystals, our DFT code's and VASP's mean charges of an element differed by 0.01 e in the median, and by about 0.3 e at most, in perchlorates, where our DFT code's match a calculation with all the electrons."}, "notes": ["Sites are numbered by element in the order of the structure's list, and are given only where an element's atoms differ by 0.05 e or more.", "A Bader charge is not an oxidation state: in a salt it's usually smaller, and in an alloy it also counts how the atoms share the space.", "Our own script averages the atoms' charges, and gives any maximum of the density on a bond between two like atoms of a non-metal or metalloid to those atoms.", "Electrons between the atoms, as in an electride, count as an atom's unless the density has a maximum there.", "The values leave out spin–orbit coupling."], "caution": "The crystal's structure or ground state is in some doubt; see the notes after the results.", "values": {"mean_charges_e": {"Hf": 0.69, "C": -2.6, "O": -1.55}, "charges_of_unlike_sites_e": {"Hf1": 0.58, "Hf2": 0.74}, "mean_basin_volumes_Å3": {"Hf": 19.4, "C": 14.8, "O": 10.2}}, "structure": {"cell": {"a": 5.57, "b": 9.577, "c": 5.566, "beta": 107.81}, "sites": [["Hf", "4i", 0.2482, 0, 0.7516], ["Hf", "8j", 0.2492, 0.1609, 0.2505], ["C", "2a", 0, 0, 0], ["O", "2d", 0, 0.5, 0.5]], "relaxed_in": "r²SCAN", "starting_structure": "a calculated one from the Alexandria database"}, "ground_state": {"method": "r²SCAN", "program": "our DFT code", "energy_above_hull_meV_per_atom": 97, "magnetic_order": "none"}, "notes_on_the_results": {"notes": ["The remaining notes are on the crystal's structure and ground state.", "Another structure of this formula, one from Alexandria in space group P-31c, lies 54 meV per atom below the crystal."]}, "run_times": {"this_property": ["Our DFT code, r²SCAN single point with Bader charges (8 atoms, 648 k-points): 24 s on 16 vCPUs (AMD EPYC)."]}}